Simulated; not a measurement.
{"formula": "Cs2PtBr6", "space_group": "Fm-3m", "property": "Bader charges", "method": {"name": "r²SCAN+rVV10, with Bader's analysis of the density", "program": "our DFT code", "known_error": "In our tests on over 100 crystals, our DFT code's and VASP's mean charges of an element differed by 0.01 e in the median, and by about 0.3 e at most, in perchlorates, where our DFT code's match a calculation with all the electrons."}, "notes": ["A Bader charge is not an oxidation state: in a salt it's usually smaller, and in an alloy it also counts how the atoms share the space.", "Our own script averages the atoms' charges, and gives any maximum of the density on a bond between two like atoms of a non-metal or metalloid to those atoms.", "The values leave out spin–orbit coupling.", "The remaining notes are on the crystal's structure and ground state.", "In our tests on compounds of Rh, Ir, Pd, Pt or Au with oxygen or a halogen, the gap in r²SCAN+rVV10 was typically 30 to 50% narrower than HSE06's, which may itself be too wide."], "structure": {"cell": {"a": 10.586}, "sites": [["Cs", "8c", 0.25, 0.25, 0.25], ["Pt", "4a", 0, 0, 0], ["Br", "24e", 0.2353, 0, 0]], "relaxed_in": "r²SCAN+rVV10", "starting_structure": "a calculated one from the Materials Project"}, "values": {"mean_charges_e": {"Cs": 0.85, "Pt": 0.67, "Br": -0.39}, "mean_basin_volumes_Å3": {"Cs": 35.7, "Pt": 16.1, "Br": 34.7}}, "ground_state": {"method": "r²SCAN+rVV10", "program": "our DFT code", "energy_above_hull_meV_per_atom": 0, "magnetic_order": "none"}, "run_times": {"this_property": ["Our DFT code, r²SCAN+rVV10 single point with Bader charges (9 atoms, 5×5×5 k-mesh): 11 s on 4 vCPUs (AMD EPYC)."]}}